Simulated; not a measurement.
{"formula": "K2Ni(CO3)2·4H2O", "space_group": "P2_1/c", "property": "electric field gradients and quadrupole couplings", "method": {"name": "r²SCAN+U+rVV10 (U = 2.4 eV on Ni)", "program": "our DFT code", "known_error": "In our tests on 74 crystals, none a known magnet or with a U, 83 quadrupole couplings lay typically 10% from the measured ones, but small ones can be far off, and in four salts with nearly degenerate d orbitals Fe's Mössbauer splittings were mostly 1.6 to 3 times too large."}, "notes": ["The gradients are for atoms at rest. Vzz is the tensor's principal value of largest size. A coupling is the size of eQVzz/h, for the isotope's tabulated quadrupole moment Q (Stone, IAEA, INDC(NDS)-0833, 2021). A site's number counts its element's sites in the structure's order.", "The gradient at Ni is less sure than the known error says. In our repeats of gradients over 0.3 × 10²¹ V/m² that passed our other checks, our DFT code's and VASP's sizes differed by over a quarter at 17 of 48 sites of Ni and 12 of 44 of Ir, against 4% of all others.", "The gradients are those of the magnetic state, whose order, uneven filling of the orbitals or slight distortion can give a site a gradient or an asymmetry that the structure's symmetry forbids. Where it makes a site's atoms differ, the largest is given. An NQR line leaves out the hyperfine field of that order, which would split it.", "Our tests had no ²H. Where water or a CH₃, NH₃ or NH₄ group turns, a measured coupling is an average, and can be far smaller.", "The remaining notes are on the crystal's structure and ground state.", "In our tests on oxides of divalent Mn or Ni, the gap in r²SCAN with a U was mostly too narrow, by up to 1.8 eV.", "r²SCAN+U+rVV10 can choose the wrong magnetic order, or give one to a crystal that really has none."], "caution": "Some of these results are doubtful; see the notes after them.", "structure": {"cell": {"a": 6.586, "b": 6.122, "c": 12.02, "beta": 112.05}, "sites": [["K", "4e", 0.2329, 0.1367, 0.3156], ["Ni", "2a", 0, 0, 0], ["H", "4e", 0.1917, 0.654, 0.3602], ["H", "4e", 0.2032, 0.696, 0.9736], ["H", "4e", 0.3074, 0.1873, 0.5703], ["H", "4e", 0.429, 0.0905, 0.108], ["C", "4e", 0.2563, 0.6442, 0.1723], ["O", "4e", 0.101, 0.7224, 0.4012], ["O", "4e", 0.1212, 0.6948, 0.6493], ["O", "4e", 0.301, 0.1568, 0.0454], ["O", "4e", 0.3179, 0.5499, 0.2751], ["O", "4e", 0.3298, 0.5757, 0.0927]], "relaxed_in": "r²SCAN+U+rVV10 (U = 2.4 eV on Ni)", "starting_structure": "a measured one from the Crystallography Open Database"}, "values": {"sites": {"K": {"Vzz_1e21_V_per_m2": 1.77, "asymmetry": 0.04, "Vzz_axis": "at 54° to its shortest bond (to O)", "isotope": "39K", "quadrupole_coupling_size_MHz": 2.58, "highest_NQR_line_MHz": 1.29}, "Ni": {"Vzz_1e21_V_per_m2": 1.18, "asymmetry": 0.72, "isotope": "61Ni", "quadrupole_coupling_size_MHz": 4.61, "highest_NQR_line_MHz": 2.49}, "H1": {"Vzz_1e21_V_per_m2": 2.72, "asymmetry": 0.11, "isotope": "2H", "quadrupole_coupling_size_MHz": 0.188, "highest_NQR_line_MHz": 0.146}, "H2": {"Vzz_1e21_V_per_m2": 2.29, "asymmetry": 0.12, "isotope": "2H", "quadrupole_coupling_size_MHz": 0.159, "highest_NQR_line_MHz": 0.124}, "H3": {"Vzz_1e21_V_per_m2": 2.79, "asymmetry": 0.13, "isotope": "2H", "quadrupole_coupling_size_MHz": 0.193, "highest_NQR_line_MHz": 0.151}, "H4": {"Vzz_1e21_V_per_m2": 3.35, "asymmetry": 0.11, "isotope": "2H", "quadrupole_coupling_size_MHz": 0.231, "highest_NQR_line_MHz": 0.18}, "C": {"Vzz_1e21_V_per_m2": 2.97, "asymmetry": 0.1}, "O1": {"Vzz_1e21_V_per_m2": -9.7, "asymmetry": 0.95, "isotope": "17O", "quadrupole_coupling_size_MHz": 6.01, "highest_NQR_line_MHz": 1.6}, "O2": {"Vzz_1e21_V_per_m2": 12.4, "asymmetry": 0.73, "isotope": "17O", "quadrupole_coupling_size_MHz": 7.65, "highest_NQR_line_MHz": 2.12}, "O3": {"Vzz_1e21_V_per_m2": -12.2, "asymmetry": 0.72, "isotope": "17O", "quadrupole_coupling_size_MHz": 7.55, "highest_NQR_line_MHz": 2.09}, "O4": {"Vzz_1e21_V_per_m2": 12.0, "asymmetry": 0.91, "isotope": "17O", "quadrupole_coupling_size_MHz": 7.42, "highest_NQR_line_MHz": 1.99}, "O5": {"Vzz_1e21_V_per_m2": 12.0, "asymmetry": 0.76, "isotope": "17O", "quadrupole_coupling_size_MHz": 7.44, "highest_NQR_line_MHz": 2.05}}}, "ground_state": {"method": "r²SCAN+U+rVV10", "program": "our DFT code", "energy_above_hull_meV_per_atom": 0, "magnetic_order": "ferromagnetic", "kind_of_order_is_decided_in_this_method": false}, "notes_on_the_results": {"notes": ["Among the atoms of K, Vzz lies along 2 different directions.", "Where the asymmetry is near 1, Vzz's sign and axis say little.", "The remaining notes are on the crystal's structure and ground state.", "The magnetic order is undecided, since the lowest states are too close to rank with confidence."]}, "run_times": {"this_property": ["Our DFT code, r²SCAN+U+rVV10 single point with electric field gradients (46 atoms, 90 k-points, spin-polarised): 65 s on 16 vCPUs (AMD EPYC)."]}}